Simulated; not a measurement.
{"step": "CoCp(CO)2* + H* → Co(CO)2* + CpH*", "covered_by": "H*, 24 in the cell, or 15.4 a nm²", "abbreviations": {"CpH": "cyclopentadiene, C5H6", "Cp": "cyclopentadienyl, C5H5"}, "face": "CoSi(100)", "about": "Part of a network of reactions for the thermal atomic layer deposition of CoSi on itself. The slab was cut from the crystal at rev-vdW-DF2's lattice (a = 4.419 Å), and is 7.5 Å thick, with its lowest 50% of atoms held and Co and Si outermost. In rev-vdW-DF2 it had the lowest surface energy, by only 1 to 3%, of 29 endings of 6 low-index faces that aren't polar, each in its smallest cell, at chemical potentials midway between those of the film's equilibria with its two neighbouring solids. In rev-vdW-DF2's tests of this slab with Cl, CO and an adatom, a finer k-mesh than the energies' moved an energy of adsorption by up to 0.008 eV (0.5%), a wider cell (where the site was the same) by 0.005 eV (0.3%), and more held layers by 0.01 eV (0.7%), where the percentages are of those energies' mean size. The clean slab has no moment in rev-vdW-DF2, but r²SCAN+rVV10 has a magnetic state that is 20 meV an atom lower, which isn't used.", "method": "Plane-wave PAW DFT in our DFT code. rev-vdW-DF2 made the structures and vibrations, from starts that learned potentials proposed, and r²SCAN+rVV10, optB88-vdW and RPBE are single points on those structures. optB88-vdW is close kin to rev-vdW-DF2, so their agreement shows little. RPBE has no dispersion, so it binds large fragments too weakly, to the slab and to each other. A star marks what is adsorbed. Energies are electronic, with no zero-point energy unless they say so. PET-MAD ran with D3 dispersion. The slab is Co64Si64, with its lowest 64 atoms held, in a cell of 1.56 nm² by 27.5 Å, with a dipole correction. Its k-mesh is 2×2 shifted for structures and 2×2 shifted for energies, which are extrapolated from a Gaussian smearing of 0.2 eV. Each energy had a search for lower electronic states. rev-vdW-DF2's also tested for a magnet, and the other methods have spin only where it found one. In a bond or a structure the slab's atoms are marked (s) and the layer's (l), and z is from the slab's highest atom under the layer alone. Atoms count as bonded within 1.22 times the sum of their covalent radii plus 0.1 Å, and hollows of different stacking aren't told apart. Wavenumbers are with the slab held still, so by the reduced mass the stretch of a bond to one of its atoms is too low, by up to about half where that atom is much the lighter. The layer is held still too, so the stretch of a heavy atom's bond to one of its light atoms can be several times too low. The layer's copies are spectators, and whatever the equation names is added to them. Every structure has that same count, which stay whole on the slab but are arranged anew, and its energy is taken against the layer alone, as its own search arranged it, which needn't be the lowest way. What is added can squeeze the spectators into the rest of a small cell, which can cost more than on a wide face at this coverage. Only a metal atom that is added, bare or in a complex, may bond to spectators, and not if one of its ligands is their like. Any other bond to one counts as another species, and so as another step. Whether such a layer would form, or last at a process's temperature, isn't tested here. Each reactant and product is at its lowest found, in a cell of its own with the whole layer. But CoCp(CO)2* was sought by landing the free molecule, so a lower form may lie behind a barrier. A path may pass through such a form, and the values still count from the given one.", "the_layer_alone_in_rev-vdW-DF2": {"copies_by_their_bonds": {"H to 1 Co and 1 Si": 24}}, "search": "The learned potential PET-MAD began 64 scans, and refined the lowest. DFT tried 2 of its lowest paths, and a lower one may exist. Moves between sites, of the spectators too, are taken to be faster than the step.", "known_errors": ["Against 15 barriers of small molecules on Ru, Rh, Ir and NiAl, derived from measurements (three are those of functionals that match molecular beams, one of them RPBE), the mean absolute error was 0.41 eV (46% of the mean size) in rev-vdW-DF2, 0.50 (55%) in r²SCAN+rVV10, 0.35 (39%) in optB88-vdW and 0.16 (18%) in RPBE. On average rev-vdW-DF2 put the 7 from the gas 0.56 eV (77%) too low, the 5 splittings on the surface 0.29 eV (31%) too low and the 3 recombinations 0.28 eV (22%) too high. In rev-vdW-DF2, 29 differences between them of over 0.2 eV (0.87 on average) were 58% off, and 86% had the right sign. So rev-vdW-DF2 missed our pass mark (0.2 eV and 25%, with differences under 50% off and 85% right in sign). RPBE met it. Trends between faces are barely tested. No measured case had a halogen, a precursor or a large ligand, or was on Mo or a silicide.", "In all 26 whole reactions that were checked against tabulated enthalpies (of metal halides, carbonyls and RuO₄), all four methods put the way from the gaseous precursor to the film too far uphill, by a mean 1.6 to 1.9 eV a molecule (47% to 57% of the mean size). Their spread doesn't show this error, and how it's shared among the steps is unknown.", "That check is of clean faces. Among spectators only two values were checked, water's binding among O on Ru and CO's barrier to burning among O on Rh (with 0.44 of a layer, against the measured 0.5), and the mean absolute error was 0.18 eV (20% of the mean size) in rev-vdW-DF2, 0.33 (37%) in r²SCAN+rVV10, 0.18 (21%) in optB88-vdW and 0.27 (30%) in RPBE. These are too few for a pass.", "A lower arrangement may exist. A fragment that is no step's reactant has seldom had such a start.", "Of 161 random states and tops on covered faces, a search twice as long from another seed found one lower by over 0.1 eV for 29 (18%), by 1.12 eV at most, and only a higher one for 25. It found one for 1 of the 2 that had none.", "In 14 random cases with no spin in the narrower cells, VASP's r²SCAN+rVV10 gave the saddles' heights over their two ends within 0.008 eV of this program's on average (1.0% of their mean size), and 0.04 eV at worst."], "outcome": "On the lowest proposed path DFT couldn't converge this step's saddle, so the barrier is only an estimate, which may be too high or too low. The top is no stationary point: DFT relaxed it with its reacting coordinates held where PET-MAD's path was highest, and with springs on any other bond within the adsorbate that was about to part. Its distances from the slab were held too, as a first relaxation slid away from that point or was otherwise unsound. ", "in_rev-vdW-DF2": {"apart": {"CoCp(CO)2*": "Co to 1 Co and 1 Si; C to 1 Co", "H*": "H to 1 Co and 1 Si"}, "at_the_top": {"bonds_to_the_slab_Å": {"Co1–Si(s)": [2.24], "Co1–Co(s)": [2.46], "C2–Co(s)": [2.22], "C14–Co(s)": [1.85], "H16–Co(s)": [1.64], "H16–Si(s)": [1.77]}, "own_bonds_Å": {"C2–C4": 1.48, "C4–C6": 1.37, "Co1–C8": 2.33, "C6–C8": 1.45, "C2–C10": 1.46, "C8–C10": 1.4, "Co1–C12": 1.76, "C12–O13": 1.16, "Co1–C14": 1.85, "C14–O15": 1.19}, "bader_charge_e": -0.93, "bader_charges_e": {"Co1": 0.37, "C2": -0.16, "C4": -0.04, "C6": -0.05, "C8": -0.13, "C10": -0.07, "C12": 0.85, "O13": -1.12, "C14": 0.69, "O15": -1.11}, "work_function_eV": {"the_layer_alone": 4.58, "with_it": 4.7}, "moment_of_the_cell_μB": 0.58, "wavenumbers_cm-1": "99i 40i 52 65 75 90 110 126 134 166 199 225 249 345 374 398 445 506 524 541 566 687 694 716 742 787 800 814 864 881 967 995 1032 1064 1104 1177 1265 1360 1369 1480 1486 1756 1931 2989 3085 3111 3128 3134", "to_the_nearest_spectators_Å": ["H3–H(l) 1.83", "H16–H(l) 2.34", "C2–H(l) 2.36"]}}, "notes": ["Some of the clean face's values are from a cell of another width.", "The clean face's top is no saddle."], "doubts": ["Some of these results are doubtful; see the notes after them."], "notes_on_the_results": {"doubts": ["The top has a moment, but r²SCAN+rVV10 would make the whole slab a magnet. So that method ran without spin, and its energy includes rev-vdW-DF2's change with spin, of -0.02 eV.", "The clean face's top has a moment, but r²SCAN+rVV10 would make the whole slab a magnet. So that method ran without spin, and its energy includes rev-vdW-DF2's change with spin, of -0.00 eV."]}, "run_times": ["a search for a fragment's layers with the learned potential PET-MAD (165 atoms): 6,448 s on 16 vCPUs (Intel Xeon).", "anneals by molecular dynamics, and relaxations with a learned potential, and not DFT (152 atoms): 93 s on one shared H100.", "relaxations with a learned potential, and not DFT (152 atoms): 2 s on one shared H100.", "rev-vdW-DF2 relaxation of a slab in our DFT code, 4 runs (152 atoms): 98 to 201 s each on 16 vCPUs (AMD EPYC).", "rev-vdW-DF2 single point on a slab in our DFT code, with a search for lower electronic states, 5 runs (152 to 168 atoms): 54 to 1,753 s each on 16 vCPUs (AMD EPYC, Intel Xeon).", "a search for a fragment's poses with the learned potential PET-MAD (143 atoms): 3,022 s on 16 vCPUs (AMD EPYC).", "a search for a step's saddles with the learned potential PET-MAD, 2 runs (144 to 168 atoms): 10,181 to 10,910 s each on 16 vCPUs (AMD EPYC, Intel Xeon).", "a search for a fragment's poses among spectators with the learned potential PET-MAD (167 atoms): 2,126 s on 16 vCPUs (Intel Xeon).", "rev-vdW-DF2 search for a saddle and its ends in our DFT code, with the learned potential PET-MAD choosing the steps (168 atoms): 36,518 s on 16 vCPUs (AMD EPYC).", "r²SCAN+rVV10 single point on a slab in our DFT code, with a search for lower electronic states, 2 runs (152 to 168 atoms): 301 to 407 s each on 16 vCPUs (AMD EPYC, Intel Xeon).", "optB88-vdW single point on a slab in our DFT code, with a search for lower electronic states, 2 runs (152 to 168 atoms): 184 to 1,502 s each on 16 vCPUs (Intel Xeon).", "RPBE single point on a slab in our DFT code, with a search for lower electronic states, 2 runs (152 to 168 atoms): 128 to 2,471 s each on 16 vCPUs (Intel Xeon).", "rev-vdW-DF2 relaxation of a held top in our DFT code, with the learned potential PET-MAD choosing the steps (168 atoms): 193 s on 16 vCPUs (AMD EPYC).", "rev-vdW-DF2 force constants of an adsorbate by finite differences in our DFT code, 3 runs (168 atoms): 1,645 to 1,690 s each on 16 vCPUs (AMD EPYC)."]}